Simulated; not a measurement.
{"formula": "Tl6TeO6", "space_group": "R-3", "property": "relaxed structure and formation energy", "method": {"name": "r²SCAN", "program": "our DFT code", "known_error": "On oxides and halides in our tests, it missed measured formation enthalpies by 0.07 eV per atom and volumes by 1% on average. Its competing phases and elements may have used any of our builds. Put on one zero, their energies agreed within 0.13 meV per atom in nine of ten, but about one magnetic run in fifty ended in another state."}, "notes": ["A learned potential took the relaxation's first steps, and DFT finished it. No distortion of lower symmetry was looked for, except any that an order of spins or orbitals brings, so the crystal may be unstable against one.", "The values with spin–orbit coupling rest on a further run, with no atom moved. All the others leave it out. In our tests on six compounds, our DFT code and VASP differed by 0.01 eV per atom on average in the coupling's effect on the formation energy.", "The hull is built from a list of measured and predicted phases of these elements, in the same method. Most of those were relaxed by a learned potential and then loosely by DFT, which in a few left the potential's cell as it was.", "Without spin–orbit coupling, which lowers free atoms of Tl, Pb, Bi and Po, the cohesive energy is too high.", "A crystal with this formula and space group has been made, but this one began from another, predicted structure, and needn't have the same arrangement of atoms.", "The formation energy is relative to hcp Tl, trigonal Te and O₂ molecules.", "The gap in r²SCAN is typically 20 to 30% too narrow, by our tests."], "values": {"formation_energy_eV_per_atom": -0.919, "energy_above_hull_meV_per_atom": 0, "cohesive_energy_eV_per_atom": 3.37, "band_gap_eV": 2.13, "gap_is_direct": false, "least_direct_gap_eV": 2.16, "density_g_per_cm3": 9.51, "volume_Å3_per_atom": 19.48, "magnetic_order": "none", "formation_energy_with_spin_orbit_eV_per_atom": -0.85, "band_gap_with_spin_orbit_eV": 2.04, "least_direct_gap_with_spin_orbit_eV": 2.06, "dimensions_of_bonding": 3, "is_polar": false, "nearest_neighbours_Å": {"Te–O": 1.95, "Tl–O": 2.47}, "neighbours": {"Tl": "4 O (2 at 2.47 to 2.53 and 2 at 2.89 to 2.95 Å, the nearest two 84° apart) [TlO₄, all to one side, with angles of 60 to 160°; 1 more O at 3.39 Å]", "Te": "6 O at 1.95 Å [TeO₆ octahedron]", "O": "1 Te at 1.95 Å and 4 Tl (2 at 2.47 to 2.53 and 2 at 2.89 to 2.95 Å)"}, "shortest_distances_of_other_pairs_Å": {"Tl–Tl": 3.6}, "lowest_mixture_of_other_formulas": [{"formula": "Tl4TeO5", "space_group": "I4/m", "share_of_atoms": 0.769, "formation_energy_eV_per_atom": -0.943, "structure_is_from": "our own calculations"}, {"formula": "Tl2O", "space_group": "R-3m", "share_of_atoms": 0.231, "formation_energy_eV_per_atom": -0.664, "structure_is_from": "the Materials Project"}], "energy_above_that_mixture_meV_per_atom": -40}, "measured": ["Measured: volume 19.02 Å³/atom (diffraction)."], "structure": {"cell": {"a": 9.646, "c": 9.427}, "sites": [["Tl", "18f", 0.0507, 0.2364, 0.6707], ["Te", "3a", 0, 0, 0], ["O", "18f", 0.0002, 0.1657, 0.119]], "relaxed_in": "r²SCAN", "before_relaxation": {"source": "a guess, made by putting other elements into another crystal's structure, and relaxing or resizing it with learned potentials", "space_group": "R-3", "cell": {"a": 9.648, "c": 9.355}, "sites": [["Tl", "18f", 0.0498, 0.2359, 0.6689], ["Te", "3a", 0, 0, 0], ["O", "18f", 0.0005, 0.1667, 0.1206]]}}, "notes_on_the_results": {"notes": ["Through its 4 O, Tl shares edges with 1 Tl and 2 Te, and corners with 10 Tl (Tl–O–Tl 82 to 150°). Through its 6 O, Te shares edges with 12 Tl.", "The relaxed crystal is itself among the listed phases, one built by analogy with a form of Li₆TeO₆.", "No moments survive from a start with parallel spins.", "The band gap is indirect, from a point near k = (0.18, 0.1, 0.52) to a point near k = (0.42, −0.02, 0.48). At their nearest, the two edges' k-points lie 0.16 Å⁻¹ apart. The least direct gap lies at a point near k = (0.36, 0, 0.49). Here k is in the reciprocal axes of the conventional cell."]}, "run_times": {"relaxation_and_ground_state": ["The learned potential PET-MAD, first guess at the structure, which DFT may not use (13 atoms): 6 s on 4 vCPUs (AMD EPYC).", "Our DFT code, r²SCAN single point, 3 runs (13 atoms): from 6 s (3×3×3 k-mesh) to 27 s (160 k-points) on 4 vCPUs (Intel Xeon), summing to 46 s.", "Our DFT code, r²SCAN relaxation (13 atoms, 54 k-points, 5 steps): 16 s on 4 vCPUs (Intel Xeon).", "Our DFT code, r²SCAN single point with band energies, 2 runs (13 atoms, 54 k-points): 14 s (bands at 60 k-points) and 16 s (bands at 63 k-points) on 16 vCPUs (Intel Xeon).", "Our DFT code, r²SCAN single point with band energies (13 atoms, 54 k-points, bands at 38 k-points): 25 s on 4 vCPUs (Intel Xeon).", "Our DFT code, r²SCAN+SOC single point with band energies (13 atoms, 3×3×3 k-mesh, bands at 12 k-points): 11 s on 16 vCPUs (Intel Xeon).", "Together these used 17 vCPU-minutes."]}}